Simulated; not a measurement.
{"formula": "AgCrSnSe4", "space_group": "Imma", "property": "phonon spectrum", "method": {"name": "harmonic phonons by finite displacements in r²SCAN", "program": "The DFT code for the forces and phonopy 4.13 for the interpolation, with our own scripts for the force constants and sums", "known_error": "In our tests of r²SCAN on magnetic insulators, mostly with a U, the highest optical frequency at Γ, without any longitudinal shift, was typically 1% from the measured one and at worst 35% (17 crystals), and the entropy, which lacks the spins' part, up to 22% too low (4)."}, "notes": ["The force constants are from frozen waves at 5 distinct wavevectors, on a superlattice that is at least 15 Å across.", "The sums over the modes are given whether or not the crystal survives to each temperature, and leave out anharmonicity, thermal expansion and the spins' part.", "An instability between the calculated wavevectors could be missed, as could a weak one to a uniform strain.", "The Debye temperature is that of a Debye spectrum with the same mean frequency, and can lie far from the usual one, which rests on the sound waves.", "The dispersion's lines are in the reciprocal axes of the conventional cell, and run from Γ up to the wave that doubles the primitive cell. A point with * is interpolated, which is least sure for the lowest branches, and can make a real mode imaginary. Without the LO–TO splitting, its longitudinal modes may be too low at ζ = 0, and any interpolated point is less sure.", "Wavevectors q are in the reciprocal axes of the conventional cell.", "The values leave out spin–orbit coupling.", "The remaining notes are on the crystal's structure and ground state.", "r²SCAN can choose the wrong magnetic order, or give one to a crystal that really has none."], "caution": "Some of these results are doubtful; see the notes after them.", "structure": {"cell": {"a": 7.699, "b": 7.929, "c": 10.952}, "sites": [["Ag", "4e", 0, 0.25, 0.641], ["Cr", "4c", 0.25, 0.25, 0.25], ["Sn", "4a", 0, 0, 0], ["Se", "8h", 0, 0.0345, 0.2451], ["Se", "8i", 0.2421, 0.25, 0.0158]], "relaxed_in": "r²SCAN", "starting_structure": "a calculated one from the Materials Project"}, "values": {"has_imaginary_modes": false, "highest_frequency_cm-1": 272, "optical_frequencies_at_gamma_cm-1": [55, 60, 64, 64, 65, 67, 71, 73, 76, 109, 115, 120, 126, 133, 139, 146, 148, 150, 152, 154, 155, 156, 161, 170, 176, 186, 189, 191, 192, 198, 200, 219, 221, 222, 234, 259, 259, 268, 269], "frequencies_at_zone_boundary_cm-1": {"q = (0, 1/2, 1/2)": [32, 36, 47, 52, 62, 67, 70, 75, 76, 88, 93, 97, 109, 114, 116, 132, 136, 136, 141, 141, 154, 156, 156, 157, 162, 163, 167, 180, 180, 185, 191, 193, 196, 207, 218, 220, 227, 232, 245, 247, 253, 272], "q = (1/2, 0, 1/2)": [33, 35, 54, 54, 58, 61, 69, 70, 72, 77, 94, 105, 109, 109, 124, 124, 131, 136, 140, 145, 149, 152, 155, 158, 165, 167, 169, 180, 181, 189, 189, 190, 200, 210, 212, 222, 236, 242, 243, 244, 254, 269], "q = (0, 0, 1)": [41, 45, 53, 56, 66, 70, 75, 75, 76, 90, 95, 96, 106, 111, 116, 128, 129, 137, 137, 148, 152, 155, 156, 166, 166, 167, 172, 174, 176, 181, 193, 205, 209, 210, 210, 219, 224, 231, 239, 242, 251, 258], "q = (1/2, 1/2, 0)": [46, 46, 48, 48, 67, 67, 80, 80, 91, 91, 92, 92, 110, 110, 113, 113, 137, 137, 138, 138, 155, 155, 159, 159, 162, 162, 170, 170, 185, 185, 194, 194, 199, 199, 219, 219, 239, 239, 245, 245, 254, 254]}, "dispersion_cm-1": {"(ζ, 0, 0)": {"ζ = 0": [0, 0, 0, 55, 60, 64, 64, 65, 67, 71, 73, 76, 109, 115, 120, 126, 133, 139, 146, 148, 150, 152, 154, 155, 156, 161, 170, 176, 186, 189, 191, 192, 198, 200, 219, 221, 222, 234, 259, 259, 268, 269], "ζ = 1/2*": [28, 43, 51, 55, 64, 64, 66, 69, 70, 78, 85, 105, 105, 117, 119, 121, 135, 137, 139, 140, 150, 152, 155, 159, 162, 167, 169, 178, 182, 188, 190, 192, 199, 207, 212, 220, 237, 244, 245, 249, 257, 258], "ζ = 1": [41, 45, 53, 56, 66, 70, 75, 75, 76, 90, 95, 96, 106, 111, 116, 128, 129, 137, 137, 148, 152, 155, 156, 166, 166, 167, 172, 174, 176, 181, 193, 205, 209, 210, 210, 219, 224, 231, 239, 242, 251, 258]}, "(0, ζ, 0)": {"ζ = 0": [0, 0, 0, 55, 60, 64, 64, 65, 67, 71, 73, 76, 109, 115, 120, 126, 133, 139, 146, 148, 150, 152, 154, 155, 156, 161, 170, 176, 186, 189, 191, 192, 198, 200, 219, 221, 222, 234, 259, 259, 268, 269], "ζ = 1/2*": [31, 43, 45, 60, 68, 69, 69, 71, 80, 82, 87, 95, 95, 117, 128, 130, 137, 138, 140, 141, 146, 151, 157, 161, 162, 166, 169, 172, 180, 186, 193, 193, 200, 201, 220, 221, 224, 231, 246, 246, 258, 267], "ζ = 1": [41, 45, 53, 56, 66, 70, 75, 75, 76, 90, 95, 96, 106, 111, 116, 128, 129, 137, 137, 148, 152, 155, 156, 166, 166, 167, 172, 174, 176, 181, 193, 205, 209, 210, 210, 219, 224, 231, 239, 242, 251, 258]}, "(0, 0, ζ)": {"ζ = 0": [0, 0, 0, 55, 60, 64, 64, 65, 67, 71, 73, 76, 109, 115, 120, 126, 133, 139, 146, 148, 150, 152, 154, 155, 156, 161, 170, 176, 186, 189, 191, 192, 198, 200, 219, 221, 222, 234, 259, 259, 268, 269], "ζ = 1/2*": [32, 33, 55, 56, 60, 62, 69, 71, 71, 73, 82, 84, 110, 110, 127, 128, 132, 140, 140, 147, 152, 152, 154, 159, 161, 167, 168, 181, 181, 184, 190, 198, 200, 207, 214, 220, 224, 234, 251, 252, 261, 263], "ζ = 1": [41, 45, 53, 56, 66, 70, 75, 75, 76, 90, 95, 96, 106, 111, 116, 128, 129, 137, 137, 148, 152, 155, 156, 166, 166, 167, 172, 174, 176, 181, 193, 205, 209, 210, 210, 219, 224, 231, 239, 242, 251, 258]}}, "density_of_states": {"bin_width_cm-1": 20, "percent_of_modes": [0, 3, 7, 12, 6, 6, 9, 13, 11, 11, 6, 6, 8, 2]}, "mean_frequency_cm-1": 147, "mean_frequency_by_element_cm-1": {"Ag": 85, "Cr": 213, "Sn": 126, "Se": 151}, "debye_temperature_of_the_mean_frequency_K": 282, "widest_gap_cm-1": 0, "zero_point_energy_meV_per_atom": 27.4, "vibrational_free_energy_meV_per_atom": {"50 K": 27, "100 K": 22, "200 K": -1, "298 K": -34, "600 K": -180, "1000 K": -432}, "vibrational_entropy_J_per_K_mol_atoms": {"50 K": 4.9, "100 K": 13.9, "200 K": 27.9, "298 K": 37.1, "600 K": 54.1, "1000 K": 66.8}, "isochoric_heat_capacity_J_per_K_mol_atoms": {"50 K": 8.7, "100 K": 17.2, "200 K": 22.4, "298 K": 23.8, "600 K": 24.6, "1000 K": 24.8}, "isochoric_specific_heat_at_298_K_J_per_g_K": 0.28, "mean_on_site_force_constant_N_per_m": {"Ag": 58, "Cr": 151, "Sn": 135, "Se": 120}, "rms_displacement_along_one_axis_at_298_K_Å": {"Ag": 0.129, "Cr": 0.09, "Sn": 0.103, "Se": 0.096}, "rms_displacement_along_one_axis_at_0_K_Å": {"Ag": 0.047, "Cr": 0.043, "Sn": 0.039, "Se": 0.042}, "rms_displacement_by_axis_at_298_K_Å": {"Ag": {"a": 0.14, "b": 0.117, "c": 0.129}, "Cr": {"a": 0.089, "b": 0.09, "c": 0.09}, "Sn": {"a": 0.113, "b": 0.096, "c": 0.098}, "Se": {"a": 0.096, "b": 0.096, "c": 0.095}}}, "ground_state": {"method": "r²SCAN", "program": "dft", "energy_above_hull_meV_per_atom": 0, "magnetic_order": "antiferromagnetic"}, "notes_on_the_results": {"notes": ["No Born charges could be had, so the LO–TO splitting is left out near Γ, and the top of each band of modes may be too low. So may the highest frequency, and any gap between the bands may be too wide or not be real.", "The zone's boundary is listed only where a wave doubles the cell. The softest mode there has 44% of its kinetic energy on Se, 26% on Ag and 23% on Sn, and moves the atoms mostly along a. Sn moves furthest.", "The spectrum has no gap wider than 6 cm⁻¹.", "The forces are those of its calculated antiferromagnetic order at 0 K.", "The remaining notes are on the crystal's structure and ground state.", "The ground state's band edges weren't searched for again with spin–orbit coupling, so its gap with that may be too wide.", "Without a U, the gap in r²SCAN of a compound with moments on an open d shell can be several times too narrow."]}, "run_times": {"this_property": ["r²SCAN single point, 65 runs (spin-polarised): from 59 s (28 atoms, 108 k-points) to 5.4 min (56 atoms, 54 k-points) on 16 vCPUs (AMD EPYC), summing to 3.5 h.", "PBEsol+U single point, 6 runs (28 atoms, 3×3×3 k-mesh, spin-polarised): 24 to 37 s each on 4 vCPUs (AMD EPYC), summing to 3.1 min.", "PBEsol+U single point, 2 runs (28 atoms, spin-polarised): 30 s (72 k-points) and 38 s (64 k-points) on 16 vCPUs (AMD EPYC).", "PBEsol+U search for the lowest filling of the orbitals (28 atoms, 4 k-points, spin-polarised, light settings): 33 s on 4 vCPUs (AMD EPYC).", "PBEsol+U relaxation (28 atoms, 36 k-points, spin-polarised, 6 steps): 26 s on 16 vCPUs (AMD EPYC).", "PBEsol+U single point with band energies, 2 runs (28 atoms, 72 k-points, spin-polarised): 35 s (bands at 4 k-points) and 71 s (bands at 72 k-points) on 16 vCPUs (AMD EPYC).", "phonopy, phonon spectrum and thermal properties from given force constants (14 atoms): 2 s on 4 vCPUs (AMD EPYC).", "phonopy, phonon density of states from given force constants (14 atoms): 2 s on 4 vCPUs (AMD EPYC).", "phonopy, phonon dispersion from given force constants (14 atoms): 2 s on 4 vCPUs (AMD EPYC).", "Together these used 57 vCPU-hours."]}}